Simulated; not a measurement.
{"series": "A molecule breaks one of a surface atom's bonds (the etchant: HF; the proton's relay: a group of the surface; the atom's end groups: (NH₂); the atom's bonds to the solid: 3; the kind of bond: one to the solid)", "what_changes": "the surface and its site, and where an atom has unlike bonds the one that breaks", "about": "These values are gathered from the members' own records, and the series may have further members that aren't given here. A pair of members is compared in the methods that have both. The methods disagree on it if two put it in opposite orders, each by more than any stated margin, and it's otherwise too close to tell if one is within that margin. Signs are counted likewise. A percentage is null where the mean size is within the margin. Agreement between methods doesn't show that they're right.", "quantities": [{"quantity": "the barrier from the lowest earlier minimum on the surface to the saddle, in eV", "methods_and_checks": ["Plane-wave PAW DFT on slabs in the DFT code, with no zero-point terms. A learned potential proposed the structures, r²SCAN+rVV10 converged them, and any other method is a single point on those. Where 17 saddles from the same search were set against experiments, mostly for small molecules on silicon and metals, r²SCAN+rVV10's energy from the gas was off by 0.38 eV on average (70% of their mean size), and too low in 16. Against seven measured activation energies of eliminations from silanes, halodisilanes and germanes in the gas, r²SCAN+rVV10 with zero-point terms was off by 0.18 eV on average (8%), and missed our mark on the changes between like reactions (0.28 eV off, or about 100% of their mean size). On those molecules ωB97M-V (7%) and CCSD(T) (5%) met our marks. The highest step of one atom's removal didn't predict the measured activation energies of eight whole etches of Si and SiO₂, and missed our mark. Three of those, all by halogens or their atoms, had a stage for which no path to a stable product was found, and the other five were off by 0.8 eV on average (about 80%). RPBE has no dispersion term, so can put a state that dispersion binds, as it does a large adsorbed molecule, far too high. The methods' agreement is therefore also counted without it. A value “on a cluster” is a hybrid's on the slab, corrected to the named method on a cluster that is cut from it, and so isn't independent of that hybrid's."], "members": [{"member": "β-Si₃N₄(0001) with 6.0 NH₂ and 6.0 NH per nm²; site 1; (*N)₂(*NH)Si(NH₂); bond to *N (a back bond)", "note": "Its own record lists a doubt.", "r²SCAN+rVV10": 1.96, "CCSD(T) on a cluster": 2.05, "HSE06-D3(BJ)": 2.09, "rev-vdW-DF2": 1.9, "RPBE": 2.07, "ωB97M-V": 1.97}, {"member": "β-Si₃N₄(0001) with 6.0 NH₂ and 6.0 NH per nm²; site 1; (*N)₂(*NH)Si(NH₂); bond to *NH (a back bond)", "note": "Its own record lists a doubt. The bond may stay as a dative one, so this is an addition across it.", "r²SCAN+rVV10": 1.3, "CCSD(T) on a cluster": 1.39, "HSE06-D3(BJ)": 1.42, "rev-vdW-DF2": 1.33, "RPBE": 1.66, "ωB97M-V": 1.29}], "agreement": {"margin": 0.03, "all methods but CCSD(T) on a cluster and RPBE": {"on_each_member's_sign": {"agree": 2, "disagree": 0}, "on_each_pair's_order": {"agree": 1, "disagree": 0}}, "all methods": {"on_each_member's_sign": {"agree": 2, "disagree": 0}, "on_each_pair's_order": {"agree": 1, "disagree": 0}}, "HSE06-D3(BJ) against r²SCAN+rVV10": {"on_each_member's_sign": {"agree": 2, "disagree": 0}, "on_each_pair's_order": {"agree": 1, "disagree": 0}, "mean_difference": 0.125, "mean_absolute_difference_as_percent_of_the_mean_size": 7.7, "mean_absolute_difference_in_changes_between_members_as_percent_of_their_mean_size": 1.5}, "rev-vdW-DF2 against r²SCAN+rVV10": {"on_each_member's_sign": {"agree": 2, "disagree": 0}, "on_each_pair's_order": {"agree": 1, "disagree": 0}, "mean_difference": -0.015, "mean_absolute_difference_as_percent_of_the_mean_size": 2.8, "mean_absolute_difference_in_changes_between_members_as_percent_of_their_mean_size": 13.6}, "ωB97M-V against r²SCAN+rVV10": {"on_each_member's_sign": {"agree": 2, "disagree": 0}, "on_each_pair's_order": {"agree": 1, "disagree": 0}, "mean_difference": 0.0, "mean_absolute_difference_as_percent_of_the_mean_size": 0.6, "mean_absolute_difference_in_changes_between_members_as_percent_of_their_mean_size": 3.0}, "CCSD(T) on a cluster against r²SCAN+rVV10": {"on_each_member's_sign": {"agree": 2, "disagree": 0}, "on_each_pair's_order": {"agree": 1, "disagree": 0}, "mean_difference": 0.09, "mean_absolute_difference_as_percent_of_the_mean_size": 5.5, "mean_absolute_difference_in_changes_between_members_as_percent_of_their_mean_size": 0.0}, "RPBE against r²SCAN+rVV10": {"on_each_member's_sign": {"agree": 2, "disagree": 0}, "on_each_pair's_order": {"agree": 1, "disagree": 0}, "mean_difference": 0.235, "mean_absolute_difference_as_percent_of_the_mean_size": 14.4, "mean_absolute_difference_in_changes_between_members_as_percent_of_their_mean_size": 37.9}}}, {"quantity": "the largest rise on the whole way from the reactants to the products, any desorption included, in eV", "methods_and_checks": ["Plane-wave PAW DFT on slabs in the DFT code, with no zero-point terms. A learned potential proposed the structures, r²SCAN+rVV10 converged them, and any other method is a single point on those. Where 17 saddles from the same search were set against experiments, mostly for small molecules on silicon and metals, r²SCAN+rVV10's energy from the gas was off by 0.38 eV on average (70% of their mean size), and too low in 16. Against seven measured activation energies of eliminations from silanes, halodisilanes and germanes in the gas, r²SCAN+rVV10 with zero-point terms was off by 0.18 eV on average (8%), and missed our mark on the changes between like reactions (0.28 eV off, or about 100% of their mean size). On those molecules ωB97M-V (7%) and CCSD(T) (5%) met our marks. The highest step of one atom's removal didn't predict the measured activation energies of eight whole etches of Si and SiO₂, and missed our mark. Three of those, all by halogens or their atoms, had a stage for which no path to a stable product was found, and the other five were off by 0.8 eV on average (about 80%). RPBE has no dispersion term, so can put a state that dispersion binds, as it does a large adsorbed molecule, far too high. The methods' agreement is therefore also counted without it. A value “on a cluster” is a hybrid's on the slab, corrected to the named method on a cluster that is cut from it, and so isn't independent of that hybrid's."], "members": [{"member": "β-Si₃N₄(0001) with 6.0 NH₂ and 6.0 NH per nm²; site 1; (*N)₂(*NH)Si(NH₂); bond to *N (a back bond)", "note": "Its own record lists a doubt.", "r²SCAN+rVV10": 1.96, "CCSD(T) on a cluster": 2.05, "HSE06-D3(BJ)": 2.09, "rev-vdW-DF2": 1.9, "RPBE": 2.07, "ωB97M-V": 1.97}, {"member": "β-Si₃N₄(0001) with 6.0 NH₂ and 6.0 NH per nm²; site 1; (*N)₂(*NH)Si(NH₂); bond to *NH (a back bond)", "note": "Its own record lists a doubt. The bond may stay as a dative one, so this is an addition across it.", "r²SCAN+rVV10": 1.3, "CCSD(T) on a cluster": 1.39, "HSE06-D3(BJ)": 1.42, "rev-vdW-DF2": 1.33, "RPBE": 1.66, "ωB97M-V": 1.29}], "agreement": {"margin": 0.03, "all methods but CCSD(T) on a cluster and RPBE": {"on_each_member's_sign": {"agree": 2, "disagree": 0}, "on_each_pair's_order": {"agree": 1, "disagree": 0}}, "all methods": {"on_each_member's_sign": {"agree": 2, "disagree": 0}, "on_each_pair's_order": {"agree": 1, "disagree": 0}}, "HSE06-D3(BJ) against r²SCAN+rVV10": {"on_each_member's_sign": {"agree": 2, "disagree": 0}, "on_each_pair's_order": {"agree": 1, "disagree": 0}, "mean_difference": 0.125, "mean_absolute_difference_as_percent_of_the_mean_size": 7.7, "mean_absolute_difference_in_changes_between_members_as_percent_of_their_mean_size": 1.5}, "rev-vdW-DF2 against r²SCAN+rVV10": {"on_each_member's_sign": {"agree": 2, "disagree": 0}, "on_each_pair's_order": {"agree": 1, "disagree": 0}, "mean_difference": -0.015, "mean_absolute_difference_as_percent_of_the_mean_size": 2.8, "mean_absolute_difference_in_changes_between_members_as_percent_of_their_mean_size": 13.6}, "ωB97M-V against r²SCAN+rVV10": {"on_each_member's_sign": {"agree": 2, "disagree": 0}, "on_each_pair's_order": {"agree": 1, "disagree": 0}, "mean_difference": 0.0, "mean_absolute_difference_as_percent_of_the_mean_size": 0.6, "mean_absolute_difference_in_changes_between_members_as_percent_of_their_mean_size": 3.0}, "CCSD(T) on a cluster against r²SCAN+rVV10": {"on_each_member's_sign": {"agree": 2, "disagree": 0}, "on_each_pair's_order": {"agree": 1, "disagree": 0}, "mean_difference": 0.09, "mean_absolute_difference_as_percent_of_the_mean_size": 5.5, "mean_absolute_difference_in_changes_between_members_as_percent_of_their_mean_size": 0.0}, "RPBE against r²SCAN+rVV10": {"on_each_member's_sign": {"agree": 2, "disagree": 0}, "on_each_pair's_order": {"agree": 1, "disagree": 0}, "mean_difference": 0.235, "mean_absolute_difference_as_percent_of_the_mean_size": 14.4, "mean_absolute_difference_in_changes_between_members_as_percent_of_their_mean_size": 37.9}}}, {"quantity": "the saddle's energy from the gas, in eV", "methods_and_checks": ["Plane-wave PAW DFT on slabs in the DFT code, with no zero-point terms. A learned potential proposed the structures, r²SCAN+rVV10 converged them, and any other method is a single point on those. Where 17 saddles from the same search were set against experiments, mostly for small molecules on silicon and metals, r²SCAN+rVV10's energy from the gas was off by 0.38 eV on average (70% of their mean size), and too low in 16. Against seven measured activation energies of eliminations from silanes, halodisilanes and germanes in the gas, r²SCAN+rVV10 with zero-point terms was off by 0.18 eV on average (8%), and missed our mark on the changes between like reactions (0.28 eV off, or about 100% of their mean size). On those molecules ωB97M-V (7%) and CCSD(T) (5%) met our marks. The highest step of one atom's removal didn't predict the measured activation energies of eight whole etches of Si and SiO₂, and missed our mark. Three of those, all by halogens or their atoms, had a stage for which no path to a stable product was found, and the other five were off by 0.8 eV on average (about 80%). RPBE has no dispersion term, so can put a state that dispersion binds, as it does a large adsorbed molecule, far too high. The methods' agreement is therefore also counted without it. A value “on a cluster” is a hybrid's on the slab, corrected to the named method on a cluster that is cut from it, and so isn't independent of that hybrid's."], "members": [{"member": "β-Si₃N₄(0001) with 6.0 NH₂ and 6.0 NH per nm²; site 1; (*N)₂(*NH)Si(NH₂); bond to *N (a back bond)", "note": "Its own record lists a doubt.", "r²SCAN+rVV10": 1.19, "CCSD(T) on a cluster": 1.47, "HSE06-D3(BJ)": 1.38, "rev-vdW-DF2": 1.19, "RPBE": 1.63, "ωB97M-V": 1.35}, {"member": "β-Si₃N₄(0001) with 6.0 NH₂ and 6.0 NH per nm²; site 1; (*N)₂(*NH)Si(NH₂); bond to *NH (a back bond)", "note": "Its own record lists a doubt. The bond may stay as a dative one, so this is an addition across it.", "r²SCAN+rVV10": 0.5, "CCSD(T) on a cluster": 0.75, "HSE06-D3(BJ)": 0.7, "rev-vdW-DF2": 0.59, "RPBE": 1.16, "ωB97M-V": 0.62}], "agreement": {"margin": 0.03, "all methods but CCSD(T) on a cluster and RPBE": {"on_each_member's_sign": {"agree": 2, "disagree": 0}, "on_each_pair's_order": {"agree": 1, "disagree": 0}}, "all methods": {"on_each_member's_sign": {"agree": 2, "disagree": 0}, "on_each_pair's_order": {"agree": 1, "disagree": 0}}, "HSE06-D3(BJ) against r²SCAN+rVV10": {"on_each_member's_sign": {"agree": 2, "disagree": 0}, "on_each_pair's_order": {"agree": 1, "disagree": 0}, "mean_difference": 0.195, "mean_absolute_difference_as_percent_of_the_mean_size": 23.1, "mean_absolute_difference_in_changes_between_members_as_percent_of_their_mean_size": 1.4}, "rev-vdW-DF2 against r²SCAN+rVV10": {"on_each_member's_sign": {"agree": 2, "disagree": 0}, "on_each_pair's_order": {"agree": 1, "disagree": 0}, "mean_difference": 0.045, "mean_absolute_difference_as_percent_of_the_mean_size": 5.3, "mean_absolute_difference_in_changes_between_members_as_percent_of_their_mean_size": 13.0}, "ωB97M-V against r²SCAN+rVV10": {"on_each_member's_sign": {"agree": 2, "disagree": 0}, "on_each_pair's_order": {"agree": 1, "disagree": 0}, "mean_difference": 0.14, "mean_absolute_difference_as_percent_of_the_mean_size": 16.6, "mean_absolute_difference_in_changes_between_members_as_percent_of_their_mean_size": 5.8}, "CCSD(T) on a cluster against r²SCAN+rVV10": {"on_each_member's_sign": {"agree": 2, "disagree": 0}, "on_each_pair's_order": {"agree": 1, "disagree": 0}, "mean_difference": 0.265, "mean_absolute_difference_as_percent_of_the_mean_size": 31.4, "mean_absolute_difference_in_changes_between_members_as_percent_of_their_mean_size": 4.3}, "RPBE against r²SCAN+rVV10": {"on_each_member's_sign": {"agree": 2, "disagree": 0}, "on_each_pair's_order": {"agree": 1, "disagree": 0}, "mean_difference": 0.55, "mean_absolute_difference_as_percent_of_the_mean_size": 65.1, "mean_absolute_difference_in_changes_between_members_as_percent_of_their_mean_size": 31.9}}}, {"quantity": "the adsorption energy, in eV", "methods_and_checks": ["Plane-wave PAW DFT on slabs in the DFT code, with no zero-point terms. A learned potential proposed the structures, r²SCAN+rVV10 converged them, and any other method is a single point on those. Where 17 saddles from the same search were set against experiments, mostly for small molecules on silicon and metals, r²SCAN+rVV10's energy from the gas was off by 0.38 eV on average (70% of their mean size), and too low in 16. Against seven measured activation energies of eliminations from silanes, halodisilanes and germanes in the gas, r²SCAN+rVV10 with zero-point terms was off by 0.18 eV on average (8%), and missed our mark on the changes between like reactions (0.28 eV off, or about 100% of their mean size). On those molecules ωB97M-V (7%) and CCSD(T) (5%) met our marks. The highest step of one atom's removal didn't predict the measured activation energies of eight whole etches of Si and SiO₂, and missed our mark. Three of those, all by halogens or their atoms, had a stage for which no path to a stable product was found, and the other five were off by 0.8 eV on average (about 80%). RPBE has no dispersion term, so can put a state that dispersion binds, as it does a large adsorbed molecule, far too high. The methods' agreement is therefore also counted without it. A value “on a cluster” is a hybrid's on the slab, corrected to the named method on a cluster that is cut from it, and so isn't independent of that hybrid's."], "members": [{"member": "β-Si₃N₄(0001) with 6.0 NH₂ and 6.0 NH per nm²; site 1; (*N)₂(*NH)Si(NH₂); bond to *N (a back bond)", "note": "Its own record lists a doubt.", "r²SCAN+rVV10": -0.77, "CCSD(T) on a cluster": -0.58, "HSE06-D3(BJ)": -0.71, "rev-vdW-DF2": -0.71, "ωB97M-V": -0.62}, {"member": "β-Si₃N₄(0001) with 6.0 NH₂ and 6.0 NH per nm²; site 1; (*N)₂(*NH)Si(NH₂); bond to *NH (a back bond)", "note": "Its own record lists a doubt. The bond may stay as a dative one, so this is an addition across it.", "r²SCAN+rVV10": -0.8, "CCSD(T) on a cluster": -0.64, "HSE06-D3(BJ)": -0.72, "rev-vdW-DF2": -0.73, "RPBE": -0.5, "ωB97M-V": -0.68}]}, {"quantity": "the reaction energy, in eV", "methods_and_checks": ["Plane-wave PAW DFT on slabs in the DFT code, with no zero-point terms. A learned potential proposed the structures, r²SCAN+rVV10 converged them, and any other method is a single point on those. Where 17 saddles from the same search were set against experiments, mostly for small molecules on silicon and metals, r²SCAN+rVV10's energy from the gas was off by 0.38 eV on average (70% of their mean size), and too low in 16. Against seven measured activation energies of eliminations from silanes, halodisilanes and germanes in the gas, r²SCAN+rVV10 with zero-point terms was off by 0.18 eV on average (8%), and missed our mark on the changes between like reactions (0.28 eV off, or about 100% of their mean size). On those molecules ωB97M-V (7%) and CCSD(T) (5%) met our marks. The highest step of one atom's removal didn't predict the measured activation energies of eight whole etches of Si and SiO₂, and missed our mark. Three of those, all by halogens or their atoms, had a stage for which no path to a stable product was found, and the other five were off by 0.8 eV on average (about 80%). RPBE has no dispersion term, so can put a state that dispersion binds, as it does a large adsorbed molecule, far too high. The methods' agreement is therefore also counted without it. A value “on a cluster” is a hybrid's on the slab, corrected to the named method on a cluster that is cut from it, and so isn't independent of that hybrid's."], "members": [{"member": "β-Si₃N₄(0001) with 6.0 NH₂ and 6.0 NH per nm²; site 1; (*N)₂(*NH)Si(NH₂); bond to *N (a back bond)", "note": "Its own record lists a doubt. It's to the lowest product found. The path's own is -0.28 eV in r²SCAN+rVV10.", "r²SCAN+rVV10": -0.41, "CCSD(T) on a cluster": -0.23, "HSE06-D3(BJ)": -0.21, "rev-vdW-DF2": -0.27, "RPBE": 0.04, "ωB97M-V": -0.28}, {"member": "β-Si₃N₄(0001) with 6.0 NH₂ and 6.0 NH per nm²; site 1; (*N)₂(*NH)Si(NH₂); bond to *NH (a back bond)", "note": "Its own record lists a doubt. The bond may stay as a dative one, so this is an addition across it.", "r²SCAN+rVV10": 0.22, "CCSD(T) on a cluster": 0.41, "HSE06-D3(BJ)": 0.41, "rev-vdW-DF2": 0.33, "RPBE": 0.87, "ωB97M-V": 0.35}], "agreement": {"margin": 0.03, "all methods but CCSD(T) on a cluster and RPBE": {"on_each_member's_sign": {"agree": 2, "disagree": 0}, "on_each_pair's_order": {"agree": 1, "disagree": 0}}, "all methods": {"on_each_member's_sign": {"agree": 1, "disagree": 1}, "on_each_pair's_order": {"agree": 1, "disagree": 0}}, "HSE06-D3(BJ) against r²SCAN+rVV10": {"on_each_member's_sign": {"agree": 2, "disagree": 0}, "on_each_pair's_order": {"agree": 1, "disagree": 0}, "mean_difference": 0.195, "mean_absolute_difference_as_percent_of_the_mean_size": 61.9, "mean_absolute_difference_in_changes_between_members_as_percent_of_their_mean_size": 1.6}, "rev-vdW-DF2 against r²SCAN+rVV10": {"on_each_member's_sign": {"agree": 2, "disagree": 0}, "on_each_pair's_order": {"agree": 1, "disagree": 0}, "mean_difference": 0.125, "mean_absolute_difference_as_percent_of_the_mean_size": 39.7, "mean_absolute_difference_in_changes_between_members_as_percent_of_their_mean_size": 4.8}, "ωB97M-V against r²SCAN+rVV10": {"on_each_member's_sign": {"agree": 2, "disagree": 0}, "on_each_pair's_order": {"agree": 1, "disagree": 0}, "mean_difference": 0.13, "mean_absolute_difference_as_percent_of_the_mean_size": 41.3, "mean_absolute_difference_in_changes_between_members_as_percent_of_their_mean_size": 0.0}, "CCSD(T) on a cluster against r²SCAN+rVV10": {"on_each_member's_sign": {"agree": 2, "disagree": 0}, "on_each_pair's_order": {"agree": 1, "disagree": 0}, "mean_difference": 0.185, "mean_absolute_difference_as_percent_of_the_mean_size": 58.7, "mean_absolute_difference_in_changes_between_members_as_percent_of_their_mean_size": 1.6}, "RPBE against r²SCAN+rVV10": {"on_each_member's_sign": {"agree": 1, "disagree": 1}, "on_each_pair's_order": {"agree": 1, "disagree": 0}, "mean_difference": 0.55, "mean_absolute_difference_as_percent_of_the_mean_size": 174.6, "mean_absolute_difference_in_changes_between_members_as_percent_of_their_mean_size": 31.7}}}]}